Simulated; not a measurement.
{"formula": "C15H10BF2NO", "space_group": "P-1", "property": "spin–orbit splittings at the band edges", "method": {"name": "r²SCAN with spin–orbit coupling", "program": "dft", "known_error": "In our tests on 11 semiconductors with no atom heavier than tellurium, r²SCAN's split-off energies were typically 5% under the measured ones (in Carrier and Wei, arXiv:cond-mat/0403409), while its gaps are usually too narrow, and its spin splittings have had only one test against measurement (Sakano et al., arXiv:1205.3005)."}, "notes": ["The bands, and so the gap, were made self-consistent with spin–orbit coupling, with no atom moved.", "The crystal has an inversion, which with time reversal keeps every level twofold, so no band's spins are split.", "Coordinates of k are in the reciprocal axes of the conventional cell.", "The remaining notes are on the crystal's structure and ground state.", "In a crystal of molecules, the gap in r²SCAN+rVV10 was typically 35 to 45% narrower than by G₀W₀ in our tests."], "values": {"r²SCAN_gap_without_the_coupling_eV": 2.16, "r²SCAN_gap_with_the_coupling_eV": 2.16, "valence_top_at": "zone-boundary point k = (0.5, 0, 0)", "conduction_bottom_at": "zone-boundary point k = (0.5, 0, 0)", "valence_spin_splitting_meV": 0, "valence_spin_splitting_coefficient_α_eV_Å": 0, "conduction_spin_splitting_meV": 0, "conduction_spin_splitting_coefficient_α_eV_Å": 0}, "structure": {"cell": {"a": 7.093, "b": 8.525, "c": 9.135, "alpha": 96.81, "beta": 95.9, "gamma": 91.75}, "sites": [["C", "2i", 0.1023, 0.4215, 0.322], ["C", "2i", 0.1103, 0.2703, 0.366], ["C", "2i", 0.1409, 0.4469, 0.1814], ["C", "2i", 0.1529, 0.1447, 0.2666], ["C", "2i", 0.1878, 0.3208, 0.0818], ["C", "2i", 0.193, 0.1663, 0.1224], ["C", "2i", 0.241, 0.0362, 0.0168], ["C", "2i", 0.2701, 0.8844, 0.0602], ["C", "2i", 0.2987, 0.9389, 0.7708], ["C", "2i", 0.3057, 0.9614, 0.6211], ["C", "2i", 0.3162, 0.7627, 0.9614], ["C", "2i", 0.3311, 0.786, 0.813], ["C", "2i", 0.3493, 0.8378, 0.5211], ["C", "2i", 0.3751, 0.6617, 0.7076], ["C", "2i", 0.386, 0.6879, 0.5634], ["H", "2i", 0.0636, 0.5207, 0.3968], ["H", "2i", 0.0781, 0.2504, 0.4758], ["H", "2i", 0.1313, 0.5631, 0.1456], ["H", "2i", 0.1493, 0.0272, 0.3003], ["H", "2i", 0.2577, 0.8656, 0.1735], ["H", "2i", 0.2785, 0.0749, 0.5843], ["H", "2i", 0.3421, 0.6468, 0.995], ["H", "2i", 0.3581, 0.8567, 0.4069], ["H", "2i", 0.3984, 0.5463, 0.7433], ["H", "2i", 0.4201, 0.5947, 0.4806], ["B", "2i", 0.2348, 0.2327, 0.8241], ["O", "2i", 0.2315, 0.3516, 0.9496], ["N", "2i", 0.2592, 0.0614, 0.8754], ["F", "2i", 0.0648, 0.2261, 0.7304], ["F", "2i", 0.3873, 0.2718, 0.749]], "relaxed_in": "r²SCAN+rVV10", "starting_structure": "a measured one from the Crystallography Open Database"}, "ground_state": {"method": "r²SCAN+rVV10", "program": "dft", "energy_above_hull_meV_per_atom": 175, "magnetic_order": "none"}, "notes_on_the_results": {"notes": ["Without the coupling, neither edge is a threefold level that lies clear of the other bands, so no split-off energy is given.", "The remaining notes are on the crystal's structure and ground state.", "Its volume ends 8% smaller than in the measured structure from which it began. The calculation leaves out thermal and zero-point expansion."]}, "run_times": {"this_property": ["r²SCAN single point, 2 runs (60 atoms): 9 s (24 k-points) and 20 s (80 k-points) on 16 vCPUs (AMD EPYC).", "r²SCAN single point with band energies, 2 runs (60 atoms, 24 k-points): 16 s (bands at 54 k-points) and 22 s (bands at 85 k-points) on 16 vCPUs (AMD EPYC).", "r²SCAN+SOC single point with band energies (60 atoms, 24 k-points, with a search for the band edges over many further k-points): 30 s on 16 vCPUs (AMD EPYC).", "Together these used 26 vCPU-minutes."]}}